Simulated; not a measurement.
{"formula": "Mg2ZrRh4Sn", "space_group": "P4/mmm", "property": "relaxed structure and formation energy", "method": {"name": "r²SCAN", "program": "dft", "known_error": "On alloys and other crystals with few anions or none in our tests, it missed measured formation enthalpies by 0.05 eV per atom and volumes by 1.5% on average. Its competing phases and elements may have used one too. Put on one zero, their energies agreed within 0.13 meV per atom in nine of ten, but about one magnetic run in fifty ended in another state."}, "notes": ["A learned potential took the relaxation's first steps, and DFT finished it. No distortion of lower symmetry was looked for, except any that an order of spins or orbitals brings, so the crystal may be unstable against one.", "The values with spin–orbit coupling rest on a further run, with no atom moved. All the others leave it out.", "The hull is built from a list of measured and predicted phases of these elements, in the same method. Most of those were relaxed by a learned potential and then loosely by DFT, which in a few left the potential's cell as it was.", "In our tests the cohesive energies of 22 transition metals missed by 0.4 eV per atom on average, and a compound carries its elements' errors in proportion.", "The states at the Fermi level are averaged over about 0.1 eV.", "A label such as Mg1 counts that element's sites, in the structure's order.", "Our list of phases has no other structure of this formula, so none was compared.", "r²SCAN puts grey tin, the reference for Sn, about 0.1 eV per atom too far below white tin, the metal (against the real difference in Mehl et al., arXiv:2010.07168). So a metal's formation energy can be about 0.1 eV too high for each Sn atom, as our fit to measured intermetallics also finds, with a wide scatter. That changes its energy above the hull only where elemental Sn is a competing phase."], "structure": {"cell": {"a": 4.425, "c": 6.455}, "sites": [["Mg", "1a", 0, 0, 0], ["Mg", "1d", 0.5, 0.5, 0.5], ["Zr", "1b", 0, 0, 0.5], ["Rh", "4i", 0, 0.5, 0.2474], ["Sn", "1c", 0.5, 0.5, 0]], "relaxed_in": "r²SCAN", "before_relaxation": {"source": "a calculated one from the Open Quantum Materials Database", "space_group": "P4/mmm", "cell": {"a": 4.435, "c": 6.569}, "sites": [["Mg", "1a", 0, 0, 0], ["Mg", "1d", 0.5, 0.5, 0.5], ["Zr", "1b", 0, 0, 0.5], ["Rh", "4i", 0, 0.5, 0.2477], ["Sn", "1c", 0.5, 0.5, 0]]}}, "values": {"formation_energy_eV_per_atom": -0.775, "energy_above_hull_meV_per_atom": 0, "cohesive_energy_eV_per_atom": 5.04, "band_gap_eV": 0.0, "states_at_fermi_level_per_eV_per_atom": 0.26, "unenhanced_sommerfeld_coefficient_mJ_per_K2_per_mol_of_atoms": 0.61, "density_g_per_cm3": 8.81, "volume_Å3_per_atom": 15.79, "magnetic_order": "none", "formation_energy_with_spin_orbit_eV_per_atom": -0.772, "band_gap_with_spin_orbit_eV": 0.0, "states_at_fermi_level_with_spin_orbit_per_eV_per_atom": 0.26, "dimensions_of_bonding": 3, "is_polar": false, "nearest_neighbours_Å": {"Mg–Rh": 2.73, "Rh–Sn": 2.73, "Zr–Rh": 2.75}, "neighbours": {"Mg1": "8 Rh at 2.73 Å, 4 Sn at 3.13 Å and 2 Zr at 3.23 Å", "Mg2": "8 Rh at 2.75 Å, 4 Zr at 3.13 Å and 2 Sn at 3.23 Å", "Zr": "8 Rh at 2.75 Å and 6 Mg (4 at 3.13 and 2 at 3.23 Å)", "Rh": "4 Mg (2 at 2.73 and 2 at 2.75 Å), 2 Sn at 2.73 Å, 2 Zr at 2.75 Å and 6 Rh (4 at 3.13, 1 at 3.19 and 1 at 3.26 Å)", "Sn": "8 Rh at 2.73 Å and 6 Mg (4 at 3.13 and 2 at 3.23 Å)"}, "lowest_mixture_of_other_formulas": [{"formula": "MgRh2Sn", "space_group": "Fm-3m", "share_of_atoms": 0.5, "formation_energy_eV_per_atom": -0.668, "structure_is_from": "the Materials Project"}, {"formula": "MgZrRh2", "space_group": "Fm-3m", "share_of_atoms": 0.5, "formation_energy_eV_per_atom": -0.85, "structure_is_from": "the Materials Project"}], "energy_above_that_mixture_meV_per_atom": -16}, "notes_on_the_results": {"notes": ["The formation energy is relative to hcp Mg, ω-Zr (lower in r²SCAN than its usual form), fcc Rh and grey Sn.", "The relaxed crystal is itself among the listed phases, one from OQMD.", "No lower state came from starting with parallel spins.", "Its electrons could fill whole bands, but these overlap the next by at least 0.83 eV."]}, "run_times": {"relaxation_and_ground_state": ["The learned potential PET-MAD, first guess at the structure, which DFT may not use (8 atoms): 13 s on 4 vCPUs (AMD EPYC).", "r²SCAN single point, 5 runs (8 atoms): from 7 s (256 k-points, light settings) to 12 s (720 k-points) on 4 vCPUs (AMD EPYC), summing to 51 s.", "r²SCAN relaxation (8 atoms, 294 k-points, 5 steps): 16 s on 4 vCPUs (AMD EPYC).", "r²SCAN relaxation (8 atoms, 720 k-points, 4 steps): 13 s on 16 vCPUs (AMD EPYC).", "r²SCAN single point with band energies (8 atoms, 384 k-points, bands at 179 k-points): 11 s on 4 vCPUs (AMD EPYC).", "r²SCAN single point with density of states (8 atoms, 245 k-points, 1,960-point k-mesh for the density of states): 13 s on 4 vCPUs (AMD EPYC).", "r²SCAN+SOC single point with density of states (8 atoms, 245 k-points, 1,960-point k-mesh for the density of states): 15 s on 16 vCPUs (AMD EPYC).", "Together these used 14 vCPU-minutes."]}}